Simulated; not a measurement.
{"formula": "MgB9N", "space_group": "R-3m", "property": "point defect", "of": {"defect": "Si on N's site"}, "method": {"name": "HSE06 supercell at one k-point, with the atoms held where r²SCAN left them after a search in PBEsol, and corrected for its size", "program": "VASP 6.6.1, with our DFT code for the band gap and the permittivities, our DFT code for the step to the valence-band top, and pydefect 0.10.1 for the correction", "known_error": "Only two deep acceptors' levels were checked, which were 0.06 and 0.13 eV deeper than measured. Any check of this hybrid's levels against measurement, here or in the notes, used r²SCAN's step from the supercell's highest filled level to the valence-band top. None was repeated with the hybrid's own step, which is used here. That step is calculated in our DFT code, and is taken to be the same in VASP."}, "notes": ["Charges from +3 to −1 were calculated, in a supercell of 88 atoms whose images lie 9.2 Å apart. There, at one mean-value k-point, away from Γ, VASP relaxed 14 defect structures with PBEsol, and then, with r²SCAN, the best at each charge that the defect held. A relaxation stops, often at its first step in the second functional, once it is predicted to gain under 4 meV more in the first or 8 meV in the second, and that gain is counted. One that runs out of steps may have up to 50 meV left. The size correction (after Kumagai and Oba) uses a static permittivity of 9.3 to 17.5 by axis.", "Only the nearest neighbours are listed, so longer bonds may be left out.", "The remaining notes are on the crystal's structure and ground state.", "The gap in r²SCAN is typically 20 to 30% too narrow, by our tests."], "caution": "Some of these results are doubtful; see the notes after them.", "values": {"host_band_gap_eV": 2.37, "stable_charges": [1, 0, -1], "transition_levels": [{"charges": "+1/0", "above_valence_band_eV": 1.04, "below_conduction_band_eV": 1.33}, {"charges": "0/-1", "above_valence_band_eV": 2.0, "below_conduction_band_eV": 0.37}]}, "structure": {"cell": {"a": 5.478, "c": 19.987}, "sites": [["Mg", "6c", 0, 0, 0.1959], ["B", "18h", 0.1059, 0.8941, 0.5362], ["B", "18h", 0.1078, 0.8922, 0.0676], ["B", "18h", 0.1562, 0.8438, 0.6827], ["N", "6c", 0, 0, 0.3004]], "relaxed_in": "r²SCAN", "starting_structure": "a measured one from the Crystallography Open Database"}, "ground_state": {"method": "r²SCAN", "program": "our DFT code", "energy_above_hull_meV_per_atom": 0, "magnetic_order": "none"}, "notes_on_the_results": {"notes": ["VASP then ran HSE06 on six of the defect's structures and on the perfect cell, with the atoms held. Those are the states that were stable in r²SCAN or might become so, and the hybrid hasn't tested any other charge. The valence-band top is the perfect cell's highest level, moved by HSE06's own step from its k-point to the true top, and the gap of 2.4 eV is HSE06's by our DFT code. The step from the perfect cell's highest filled level to the valence-band top is 0.56 eV, by two HSE06 runs in our DFT code on r²SCAN's structures: the perfect supercell at its one k-point, and the crystal's own cell on a k-mesh. Having only one k-point shifts that level, usually downwards through the exact exchange, and counting the step from it cancels that error.", "As the Fermi level rises through the gap, the defect's charge goes from +1 to 0, then −1. (+1/0) lies 1.04 eV above the valence-band top and 1.33 eV below the conduction-band bottom. (0/−1) lies 2.00 eV above the valence-band top and 0.37 eV below the conduction-band bottom.", "Counting from the valence-band top, the study from r²SCAN's energies, in the same gap, has (+2/+1) at 0.10 eV; (+1/0) at 1.06 eV; (0/−1) at 2.13 eV. Not all of that study's levels are settled.", "At a charge of −1, it has 3 B at 1.83 Å, where N had 3 B at 1.52 Å, and lies 0.3 Å off the site. At a charge of 0, with one unpaired electron and 61% of the atoms' spin on one Si and one Mg, it has 3 B at 1.80 Å, where N had 3 B at 1.52 Å. At a charge of +1, it has 3 B at 1.78 Å, where N had 3 B at 1.52 Å, and lies 0.4 Å off the site.", "Not every starting structure settled in the search for a distortion that traps a hole at a charge of −1, so a lower state at a charge of 0 may have been missed."]}, "run_times": {"this_property": ["Our DFT code, r²SCAN single point (22 atoms, 108 k-points): 7 s on 4 vCPUs (Intel Xeon 6975P-C).", "Our DFT code, HSE06 single point with band energies (22 atoms, 108 k-points, bands at 3 k-points): 1.8 min on 16 vCPUs (Intel Xeon).", "Our DFT code, r²SCAN single point with band energies (22 atoms, 128 k-points, bands at 4 k-points): 5 s on 4 vCPUs (Intel Xeon 6975P-C).", "Our DFT code, r²SCAN DFPT Γ-point phonons, permittivity and Born charges with their ground state (22 atoms, 108 k-points, 108-point k-mesh for the density and further k-points of its own for the field's response): 21 s on 16 vCPUs (AMD EPYC).", "pydefect, finite-size charge corrections, 40 runs: 2 to 4 s each on 4 vCPUs, summing to 1.7 min.", "Our DFT code, HSE06 single point of the perfect supercell for the step to the valence-band top (88 atoms, 1 k-point): 27 s on 16 vCPUs (Intel Xeon).", "Our DFT code, HSE06 single point with band edges for the step to the valence-band top (22 atoms, 144 k-points): 37 s on 16 vCPUs (Intel Xeon).", "Its runs, timed or not, include those on the perfect crystal, and the semilocal search for the defect's structures."]}}